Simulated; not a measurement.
{"formula": "AgCu4(PO4)3", "space_group": "C2/c", "property": "electric field gradients and quadrupole couplings", "method": {"name": "r²SCAN+U (U = 3 eV on Cu)", "program": "dft", "known_error": "In our tests on 74 crystals, none a known magnet or with a U, 83 quadrupole couplings lay typically 10% from the measured ones, but small ones can be far off, and in four salts with nearly degenerate d orbitals Fe's Mössbauer splittings were mostly 1.6 to 3 times too large."}, "notes": ["The gradients are for atoms at rest. Vzz is the tensor's principal value of largest size. A coupling is the size of eQVzz/h, for the isotope's tabulated quadrupole moment Q (Stone, IAEA, INDC(NDS)-0833, 2021). A site's number counts its element's sites in the structure's order.", "The gradients are those of the magnetic state, whose order, uneven filling of the orbitals or slight distortion can give a site a gradient or an asymmetry that the structure's symmetry forbids. Where it makes a site's atoms differ, the largest is given. An NQR line leaves out the hyperfine field of that order, which would split it.", "The remaining notes are on the crystal's structure and ground state.", "In our tests on ten oxides and oxychlorides of divalent Cu, the gap in r²SCAN with a U missed measured ones by 0.4 eV on average, and was from 1.0 too narrow to 0.4 too wide.", "r²SCAN+U can choose the wrong magnetic order, or give one to a crystal that really has none.", "Where Cu is beyond divalent, the gap and the moments can be false: r²SCAN with a U gave both to LaCuO₃, whose films are paramagnetic metals (Wang et al., arXiv:2504.07369, 2025)."], "caution": "Some of these results are doubtful; see the notes after them.", "structure": {"cell": {"a": 12.029, "b": 12.098, "c": 7.126, "beta": 119.53}, "sites": [["Ag", "4e", 0, 0.0168, 0.25], ["Cu", "4e", 0, 0.4948, 0.25], ["Cu", "4e", 0, 0.7376, 0.25], ["Cu", "8f", 0.2244, 0.162, 0.6502], ["P", "4e", 0, 0.279, 0.25], ["P", "8f", 0.2324, 0.1138, 0.1164], ["O", "8f", 0.0462, 0.2089, 0.4521], ["O", "8f", 0.098, 0.3677, 0.2559], ["O", "8f", 0.1246, 0.3891, 0.8368], ["O", "8f", 0.1486, 0.1619, 0.8877], ["O", "8f", 0.1852, 0.0035, 0.6185], ["O", "8f", 0.2277, 0.1835, 0.2904]], "relaxed_in": "r²SCAN+U (U = 3 eV on Cu)", "starting_structure": "a guess, made by putting other elements into another crystal's structure, and relaxing or resizing it with learned potentials"}, "values": {"sites": {"Ag": {"Vzz_1e21_V_per_m2": -5.55, "asymmetry": 1.0}, "Cu1": {"Vzz_1e21_V_per_m2": -9.9, "asymmetry": 0.22, "Vzz_axis": "at 79° to its shortest bond (to O)", "isotope": "63Cu", "quadrupole_coupling_size_MHz": 52.7, "highest_NQR_line_MHz": 26.5}, "Cu2": {"Vzz_1e21_V_per_m2": -19.4, "asymmetry": 0.15, "Vzz_axis": "along c", "isotope": "63Cu", "quadrupole_coupling_size_MHz": 103, "highest_NQR_line_MHz": 51.8}, "Cu3": {"Vzz_1e21_V_per_m2": -19.6, "asymmetry": 0.55, "Vzz_axis": "at 80° to its shortest bond (to O)", "isotope": "63Cu", "quadrupole_coupling_size_MHz": 104, "highest_NQR_line_MHz": 54.7}, "P1": {"Vzz_1e21_V_per_m2": 3.68, "asymmetry": 0.69}, "P2": {"Vzz_1e21_V_per_m2": 2.48, "asymmetry": 0.72}, "O1": {"Vzz_1e21_V_per_m2": 9.0, "asymmetry": 0.39, "isotope": "17O", "quadrupole_coupling_size_MHz": 5.57, "highest_NQR_line_MHz": 1.63}, "O2": {"Vzz_1e21_V_per_m2": -9.67, "asymmetry": 0.52, "isotope": "17O", "quadrupole_coupling_size_MHz": 5.99, "highest_NQR_line_MHz": 1.71}, "O3": {"Vzz_1e21_V_per_m2": 9.71, "asymmetry": 0.89, "isotope": "17O", "quadrupole_coupling_size_MHz": 6.01, "highest_NQR_line_MHz": 1.62}, "O4": {"Vzz_1e21_V_per_m2": 9.88, "asymmetry": 0.46, "isotope": "17O", "quadrupole_coupling_size_MHz": 6.11, "highest_NQR_line_MHz": 1.77}, "O5": {"Vzz_1e21_V_per_m2": 9.77, "asymmetry": 0.31, "isotope": "17O", "quadrupole_coupling_size_MHz": 6.05, "highest_NQR_line_MHz": 1.78}, "O6": {"Vzz_1e21_V_per_m2": 9.66, "asymmetry": 0.66, "isotope": "17O", "quadrupole_coupling_size_MHz": 5.98, "highest_NQR_line_MHz": 1.67}}}, "ground_state": {"method": "r²SCAN+U", "program": "dft", "energy_above_hull_meV_per_atom": 12, "magnetic_order": "antiferromagnetic"}, "notes_on_the_results": {"notes": ["By Löwdin's projections, Cu1's d orbitals hold 9.28 electrons, and dxy + dx²−y² − (dxz + dyz)/2 − dz² is −0.61, with z along the axis of Vzz; Cu2's d orbitals hold 9.22 electrons, and dxy + dx²−y² − (dxz + dyz)/2 − dz² is −0.72, with z along the axis of Vzz; Cu3's d orbitals hold 9.21 electrons, and dxy + dx²−y² − (dxz + dyz)/2 − dz² is −0.71, with z along the axis of Vzz. These counts move charge from anions to cations, so they compare only between sites with like neighbours, and to about 0.03 electron. A positive imbalance makes Vzz more positive, but uneven p orbitals, which aren't counted, often outweigh it.", "Where the asymmetry is near 1, Vzz's sign and axis say little.", "The remaining notes are on the crystal's structure and ground state.", "The electrons with a U may settle in several states, and this is the lowest that a search found in this cell."]}, "run_times": {"this_property": ["r²SCAN+U single point with electric field gradients (80 atoms, 48 k-points, spin-polarised): 3.6 min on 16 vCPUs (AMD EPYC).", "r²SCAN+U single point (80 atoms, 48 k-points, spin-polarised): 4.4 min on 16 vCPUs (AMD EPYC).", "Together these used 2.1 vCPU-hours."]}}